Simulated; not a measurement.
{"material": "amorphous SiO₂/largely crystalline HfO₂ with an oxide layer of 75% Ge and 25% Ba", "family": "dipole layers between amorphous silica and largely crystalline hafnia", "design": {"dopant": "Ba", "codopant": "Ge", "share": 75}, "added_cations_1e14_per_cm2": {"Ba": 1.81, "Ge": 5.44}, "method": "Learned potentials made this structure. NEP89 quenched the two films, and PET-MAD relaxed them, and then, with every mass set to 25 u, melted the middle of the stack at 5000 K, held it at 3200 K for 4.5 ps, cooled it to 1400 K in 9 ps and then to 100 K, and relaxed it. r²SCAN at 500 eV (PAW, Γ point, dipole correction) then relaxed it for up to 12 steps, towards 0.12 eV/Å. Atoms tagged 0 stayed where the potentials put them, and those tagged 2 moved as one body. The undoped stacks' and crystalline oxides' values were calculated beforehand in the DFT code, with the same PAW files. A threshold shift is the vacuum step of a blank, which is the same stack with a layer of HfO₂, less this stack's.", "check_against_measurements": "This method missed its check: for six elements, differences between mean shifts were 0.32 V off, where 0.25 was allowed and predicting no change gives 0.44. That supports a large change's direction, and not its size. The other quantities are unchecked. No measured shift was compared for Ba. No measured shift was compared for Ge.", "limits": "There is no silicon channel, gate metal or fixed charge, and the layer was put at the interface by hand. The potentials have no explicit long-range electrostatics. PET-MAD's energies favour large dipoles more than r²SCAN's do, so it probably exaggerates differences between layers. The slab's free faces can set its gap. The melt's height is fixed by an assumed volume for each oxide, which the added thickness mostly repeats.", "note": "This is one small glass. Its step scatters from glass to glass by 0.6 to 1.2 V, depending on the layer, so only the mean of many is a prediction. A state's shares are as the DFT code divides it among the atoms, and another division would give other shares.", "zero_of_the_shifts": "The blank only adds HfO₂ to HfO₂, which should shift nothing, yet its vacuum step lies 0.26 ± 0.05 V from that of the stack with no layer, for an unknown cause. So the zero of these shifts is unsure by about that much, and those from the blank were mostly more negative than the measured ones.", "threshold_shift_of_all_cells_V": {"mean": -0.513, "standard_error": 0.077, "cells": 126, "mean_from_the_stack_with_no_layer": -0.243}, "r2SCAN": {"vacuum_step_hafnia_less_silica_eV": -1.161, "slab_gap_eV": 3.625, "highest_filled_state_shares": {"O": 0.96, "Si": 0.0, "Hf": 0.04, "Ge": 0.0, "Ba": 0.0}, "lowest_empty_state_shares": {"O": 0.58, "Si": 0.02, "Hf": 0.22, "Ge": 0.17, "Ba": 0.02}, "threshold_shift_V": -0.34, "largest_force_left_eV_per_angstrom": 0.318, "dopants": {"Ba": {"effective_coordination_number": 5.12, "oxygen_bond_angstrom": 2.742, "share_of_its_oxygens_on_Si": 0.69, "share_of_its_oxygens_on_Hf": 0.38}, "Ge": {"effective_coordination_number": 3.98, "oxygen_bond_angstrom": 1.754, "share_of_its_oxygens_on_Si": 0.25, "share_of_its_oxygens_on_Hf": 0.6}}, "Si_O_Si_bridges": 44, "oxygens_on_one_Si": 9, "O_O_bonds": 0}, "structure_from_the_learned_potentials": {"cell_angstrom": [10.5, 10.5, 29.0], "elements": "O Si O O O O Si O O O Si O O O Si O O Si O Si O Si O O O Si O Si Si O Si Si O O O O Si O O O O O Si O O O O O Si Si Si Si O O O O O O O O Si O O Si Si Si O O Si O Si O O Hf O Hf Hf Hf Hf O Hf O Hf Hf O O Hf O Hf O Hf O Hf O O Hf O O O Hf O Hf O O O O O O O O O O Hf O O O O O O O O O O O Hf Hf Hf O Hf O O Hf O O O O Hf O Hf O Hf O O O Ge O O O O Ge Ba O O Ge O O Ba O Ge Ge Ge O O O O O", "tags": "0101000010011010010001010111010000100011110111101101010110111110100100111122112212211212121122221111122122211221212221111222122111121211122221211111111111111111111111", "positions_angstrom": [[2.121, 7.28, 5.055], [6.845, 9.185, 9.573], [10.264, 1.556, 7.79], [3.064, 5.451, 15.233], [2.691, 8.242, 7.545], [8.355, 8.876, 6.61], [4.831, 10.38, 5.939], [0.05, 10.174, 5.829], [6.751, 3.037, 12.404], [6.27, 8.581, 8.178], [0.687, 0.964, 6.567], [3.277, 0.814, 9.73], [0.858, 2.821, 10.16], [10.127, 7.461, 5.426], [8.744, 10.493, 11.109], [0.096, 8.623, 7.842], [5.405, 4.219, 6.205], [4.629, 5.56, 9.913], [1.073, 3.748, 7.395], [0.381, 2.865, 8.549], [3.674, 9.359, 5.36], [8.317, 2.819, 12.163], [3.021, 3.514, 5.532], [7.161, 7.996, 10.66], [0.8, 4.905, 5.071], [4.01, 7.977, 12.089], [5.542, 8.252, 12.679], [3.168, 9.157, 14.954], [0.868, 6.426, 5.639], [2.75, 0.238, 14.574], [1.425, 3.586, 5.82], [3.498, 0.993, 8.162], [4.831, 1.484, 5.465], [4.603, 10.494, 7.531], [5.203, 4.213, 10.661], [6.742, 6.724, 6.448], [9.913, 8.779, 6.38], [4.023, 2.496, 7.764], [4.613, 1.673, 11.687], [0.703, 5.336, 11.089], [7.539, 10.049, 12.155], [3.321, 8.269, 13.649], [6.857, 8.356, 6.692], [4.666, 6.964, 10.748], [8.693, 1.641, 11.135], [9.717, 4.013, 8.985], [3.005, 5.282, 9.776], [1.055, 6.288, 7.258], [1.999, 6.219, 10.613], [8.133, 8.364, 14.867], [1.317, 7.613, 8.148], [7.06, 8.48, 12.229], [0.813, 2.128, 5.417], [8.227, 10.054, 9.596], [2.126, 0.716, 7.309], [4.319, 3.935, 13.094], [0.215, 4.604, 14.914], [6.137, 9.443, 5.696], [9.135, 2.562, 13.528], [10.182, 10.002, 11.57], [4.395, 0.284, 10.814], [9.063, 4.132, 11.542], [1.377, 7.397, 9.713], [5.452, 5.758, 6.818], [5.209, 3.211, 11.939], [3.242, 7.932, 6.027], [4.287, 6.706, 6.212], [5.705, 10.243, 10.092], [4.372, 2.923, 6.22], [5.309, 5.519, 8.425], [10.275, 4.144, 10.492], [8.143, 7.818, 13.267], [2.584, 8.664, 18.388], [9.87, 2.662, 19.634], [2.596, 3.282, 21.924], [4.346, 4.696, 22.41], [6.073, 5.406, 19.341], [9.743, 8.743, 19.772], [4.346, 9.944, 22.423], [6.1, 5.808, 22.129], [6.032, 9.013, 19.726], [9.595, 3.278, 21.928], [0.846, 4.694, 22.41], [2.936, 7.531, 20.022], [1.995, 0.612, 17.419], [2.596, 0.556, 22.127], [0.248, 5.875, 18.98], [4.345, 8.57, 23.895], [9.489, 0.355, 16.688], [7.842, 3.321, 23.882], [2.467, 0.406, 19.408], [8.026, 4.116, 15.724], [9.597, 2.028, 23.511], [2.595, 8.53, 21.94], [4.342, 3.324, 23.88], [0.847, 9.942, 22.423], [6.511, 8.562, 17.918], [7.914, 9.522, 20.321], [0.902, 9.971, 20.324], [1.656, 4.453, 16.353], [9.721, 1.11, 18.496], [7.848, 4.694, 22.413], [0.845, 6.128, 23.94], [7.982, 2.124, 20.142], [4.346, 0.885, 23.94], [6.093, 3.284, 21.926], [6.093, 8.532, 21.94], [0.672, 4.425, 20.363], [9.135, 7.008, 19.049], [0.846, 0.884, 23.941], [0.849, 3.323, 23.88], [0.963, 6.521, 17.095], [2.596, 7.275, 23.519], [4.476, 4.493, 20.325], [7.851, 6.128, 23.943], [9.596, 0.551, 22.132], [6.098, 0.556, 22.129], [4.521, 1.355, 16.674], [1.32, 2.05, 19.825], [3.854, 1.909, 19.761], [0.866, 7.425, 20.138], [9.597, 5.806, 22.125], [9.594, 8.528, 21.938], [4.346, 6.129, 23.939], [6.082, 2.027, 20.017], [7.844, 9.942, 22.425], [6.096, 2.032, 23.51], [7.669, 4.871, 20.265], [2.649, 3.684, 19.759], [5.933, 0.387, 18.889], [0.272, 4.023, 17.924], [2.597, 2.033, 23.509], [4.066, 9.635, 20.293], [2.595, 5.808, 22.124], [2.476, 5.758, 19.171], [4.244, 9.292, 16.089], [6.023, 10.048, 16.757], [7.846, 0.883, 23.945], [9.598, 7.274, 23.519], [0.846, 8.57, 23.895], [6.098, 7.277, 23.521], [5.004, 7.142, 19.788], [7.841, 8.568, 23.896], [3.214, 3.678, 17.7], [1.318, 8.26, 17.227], [2.3, 2.77, 15.402], [5.957, 3.317, 18.446], [10.396, 9.133, 17.765], [6.752, 9.073, 15.163], [9.45, 3.381, 15.07], [0.453, 7.128, 13.701], [2.564, 6.951, 11.936], [6.404, 5.723, 17.42], [4.561, 4.822, 14.608], [5.963, 5.891, 14.553], [9.428, 9.284, 15.167], [1.274, 1.082, 12.429], [10.165, 1.988, 15.808], [2.813, 1.253, 16.041], [7.16, 5.657, 15.87], [4.784, 3.038, 17.192], [1.736, 8.591, 15.571], [8.368, 6.914, 15.632], [3.617, 9.538, 11.509], [7.623, 0.714, 16.581], [5.31, 3.657, 15.683]]}, "structure_after_r2SCAN": {"cell_angstrom": [10.5, 10.5, 29.0], "elements": "O Si O O O O Si O O O Si O O O Si O O Si O Si O Si O O O Si O Si Si O Si Si O O O O Si O O O O O Si O O O O O Si Si Si Si O O O O O O O O Si O O Si Si Si O O Si O Si O O Hf O Hf Hf Hf Hf O Hf O Hf Hf O O Hf O Hf O Hf O Hf O O Hf O O O Hf O Hf O O O O O O O O O O Hf O O O O O O O O O O O Hf Hf Hf O Hf O O Hf O O O O Hf O Hf O Hf O O O Ge O O O O Ge Ba O O Ge O O Ba O Ge Ge Ge O O O O O", "tags": "0101000010011010010001010111010000100011110111101101010110111110100100111122112212211212121122221111122122211221212221111222122111121211122221211111111111111111111111", "positions_angstrom": [[2.121, 7.28, 5.055], [6.974, 9.038, 9.548], [10.264, 1.556, 7.79], [3.22, 4.498, 15.405], [2.691, 8.242, 7.545], [8.355, 8.876, 6.61], [4.831, 10.38, 5.939], [0.05, 10.174, 5.829], [6.864, 2.959, 12.314], [6.27, 8.581, 8.178], [0.687, 0.964, 6.567], [3.408, 0.621, 9.726], [1.007, 2.737, 10.096], [10.127, 7.461, 5.426], [8.978, 10.379, 10.904], [0.096, 8.623, 7.842], [5.405, 4.219, 6.205], [4.67, 5.357, 9.92], [1.073, 3.748, 7.395], [0.381, 2.865, 8.549], [3.674, 9.359, 5.36], [8.393, 2.502, 12.119], [3.021, 3.514, 5.532], [7.336, 7.762, 10.503], [0.8, 4.905, 5.071], [4.292, 7.688, 12.112], [5.829, 8.248, 12.537], [3.519, 8.074, 15.032], [0.868, 6.426, 5.639], [3.01, -0.884, 14.64], [1.425, 3.586, 5.82], [3.498, 0.993, 8.162], [4.831, 1.484, 5.465], [4.603, 10.494, 7.531], [5.152, 3.923, 10.557], [6.742, 6.724, 6.448], [9.913, 8.779, 6.38], [4.023, 2.496, 7.764], [4.757, 1.416, 11.696], [0.828, 5.216, 11.17], [8.065, 9.654, 12.081], [3.973, 7.31, 13.723], [6.857, 8.356, 6.692], [4.892, 6.598, 10.943], [8.53, 1.469, 10.912], [9.754, 3.971, 9.139], [3.04, 5.295, 9.756], [1.055, 6.288, 7.258], [2.026, 6.214, 10.614], [8.352, 7.416, 14.691], [1.317, 7.613, 8.148], [7.357, 8.183, 12.092], [0.813, 2.128, 5.417], [8.361, 9.868, 9.46], [2.126, 0.716, 7.309], [4.388, 3.586, 13.052], [0.493, 3.452, 14.919], [6.137, 9.443, 5.696], [9.054, 1.868, 13.442], [10.52, 10.21, 11.175], [4.507, 0.04, 10.821], [9.393, 3.774, 11.8], [1.305, 7.311, 9.697], [5.452, 5.758, 6.818], [5.304, 2.962, 11.859], [3.242, 7.932, 6.027], [4.287, 6.706, 6.212], [5.871, 10.056, 10.181], [4.372, 2.923, 6.22], [5.309, 5.519, 8.425], [10.447, 3.967, 10.606], [8.288, 7.22, 13.043], [2.874, 7.442, 18.397], [10.201, 1.461, 19.626], [2.948, 2.016, 21.925], [4.698, 3.431, 22.411], [6.438, 4.228, 19.342], [10.074, 7.544, 19.766], [4.698, 8.678, 22.424], [6.453, 4.543, 22.131], [6.368, 7.832, 19.725], [9.947, 2.013, 21.929], [1.198, 3.428, 22.411], [3.265, 6.301, 20.003], [2.37, -0.528, 17.457], [2.948, -0.709, 22.128], [0.52, 4.674, 19.029], [4.697, 7.304, 23.896], [9.786, -0.756, 16.603], [8.194, 2.055, 23.884], [2.805, -0.803, 19.431], [8.31, 3.152, 15.86], [9.949, 0.762, 23.513], [2.947, 7.264, 21.941], [4.695, 2.059, 23.882], [1.199, 8.676, 22.424], [6.832, 7.425, 17.91], [8.259, 8.31, 20.318], [1.238, 8.745, 20.326], [1.903, 3.297, 16.411], [10.121, -0.001, 18.383], [8.2, 3.428, 22.414], [1.198, 4.862, 23.942], [8.316, 0.88, 20.088], [4.699, -0.38, 23.941], [6.445, 2.018, 21.927], [6.446, 7.266, 21.941], [1.009, 3.199, 20.363], [9.415, 5.819, 19.08], [1.199, -0.382, 23.943], [1.201, 2.057, 23.882], [1.179, 5.353, 17.14], [2.949, 6.009, 23.52], [4.86, 3.238, 20.308], [8.204, 4.862, 23.945], [9.948, -0.715, 22.133], [6.45, -0.709, 22.131], [4.893, 0.314, 16.569], [1.657, 0.837, 19.84], [4.19, 0.703, 19.738], [1.186, 6.208, 20.133], [9.95, 4.541, 22.127], [9.946, 7.262, 21.94], [4.698, 4.864, 23.94], [6.411, 0.919, 19.969], [8.197, 8.676, 22.426], [6.449, 0.766, 23.512], [8.017, 3.597, 20.244], [2.996, 2.455, 19.763], [6.233, -0.781, 18.922], [0.537, 2.834, 17.925], [2.949, 0.767, 23.51], [4.392, 8.404, 20.288], [2.947, 4.543, 22.126], [2.796, 4.526, 19.156], [4.5, 8.248, 16.249], [6.326, 8.962, 16.817], [8.199, -0.383, 23.946], [9.95, 6.009, 23.52], [1.199, 7.304, 23.896], [6.45, 6.012, 23.522], [5.343, 5.936, 19.791], [8.194, 7.303, 23.898], [3.514, 2.489, 17.682], [1.618, 7.074, 17.222], [2.539, 1.627, 15.418], [6.284, 2.199, 18.349], [10.692, 7.966, 17.724], [6.998, 8.048, 15.183], [9.611, 2.35, 15.033], [0.652, 5.933, 13.887], [2.625, 6.994, 11.866], [6.782, 4.707, 17.46], [4.74, 4.066, 14.695], [6.164, 5.078, 14.713], [9.704, 8.227, 15.081], [1.642, 0.559, 12.673], [10.316, 0.846, 15.541], [3.15, 0.142, 16.078], [7.453, 4.707, 15.875], [5.107, 1.999, 17.082], [2.114, 7.367, 15.566], [8.648, 5.88, 15.294], [3.77, 9.306, 11.615], [7.938, -0.383, 16.636], [5.466, 2.717, 15.563]]}, "run_times": ["melt and quench of 2 cells with the learned potential PET-MAD, 64 runs (166 atoms): 2,185 to 6,612 s each on 4 vCPUs (AMD EPYC, Intel Xeon).", "r²SCAN relaxation, 128 runs (166 atoms): 106 to 1,053 s each on 16 vCPUs (AMD EPYC, Intel Xeon).", "HSE06 single point, 4 runs (166 atoms): 388 to 528 s each on 16 vCPUs (AMD EPYC)."]}